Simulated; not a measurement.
{"formula": "BaEr2CuO5", "space_group": "Pnma", "property": "the electronic and static permittivities, Born charges and optical vibrations at Γ", "method": {"name": "the dielectric response, starting from the crystal as relaxed in RPBE", "program": "Our DFT code and perhaps", "run_in": "RPBE", "as_run": ["Our DFT code calculated the response to a field by perturbation theory in RPBE, for the relaxed crystal, in its magnetic order and averaged over that order's domains."], "by_quantity": ["birefringence: RPBE, of the electrons alone, at long wavelengths; in size", "refractive index: RPBE, of the electrons alone, at long wavelengths"], "in_general": "Perturbation theory gives the electronic permittivity and, except in most magnets, the Born charges. Where it can't take the ground state's functional, another stands in. Harmonic vibrations give the ions' part. Against measurements, r²SCAN's electronic permittivity was typically 5% off (HSE06's 2%), at worst 31% high or 66% low, and the top frequency 3%. Across 120 crystals, r²SCAN's static permittivity was typically 4% off below 20, and 21% above. Our DFT code gives the electrons' response and force constants. A repeat uses VASP. Our own scripts take slopes where runs give only forces or Berry phases, impose symmetry and sum rules, find the modes, and apply Gonze and Lee's formulas.", "caveats": ["In our tests r²SCAN's ε∞ was 7% above measurement in GaAs, but 29% in Cu₂O, whose band edge has d states.", "Our PAW files hold the 4f electrons of Er in the core, as those of a trivalent ion, so its 4f moments and levels are left out unless a method treats that shell by name."]}, "caution": "Some of these results are doubtful; see the notes after them.", "values": {"electronic_permittivity": 6.15, "static_permittivity": null, "refractive_index": 2.48, "birefringence": 0.491, "lowest_optical_vibration_at_Γ_in_cm⁻¹": null, "highest_vibration_at_Γ_without_the_longitudinal_shift_in_cm⁻¹": null, "highest_vibration_at_Γ_with_the_longitudinal_shift_in_cm⁻¹": null}, "structure": {"cell": {"a": 12.264, "b": 5.713, "c": 7.283}, "sites": [["Ba", "4c", 0.0956, 0.25, 0.0666], ["Er", "4c", 0.2141, 0.25, 0.6114], ["Er", "4c", 0.4267, 0.25, 0.8963], ["Cu", "4c", 0.3385, 0.25, 0.2781], ["O", "4c", 0.4013, 0.25, 0.5875], ["O", "8d", 0.0695, -0.004, 0.6567], ["O", "8d", 0.2286, 0.0028, 0.3558]], "relaxed_in": "RPBE", "starting_structure": "a measured one from the Crystallography Open Database"}, "notes_on_the_results": {"notes": ["Our DFT code calculated the response to a field by perturbation theory in RPBE, for the relaxed crystal, in its magnetic order and averaged over that order's domains.", "Electronic permittivity ε∞, with the ions held: 6.54 along a, 7.14 along b and 4.76 along c, with a mean of 6.15. Well below the gap and above the vibrations, the mean gives a refractive index of 2.480, and the birefringence is 0.491. In RPBE, whose gaps are usually too narrow, the least direct gap is only 0.88 eV, so the index and the figures that follow from it may be too large. In our tests r²SCAN's ε∞ was 7% above measurement in GaAs, but 29% in Cu₂O, whose band edge has d states.", "Born charges in e, as means over directions, with their range over an element's sites: Ba +2.83, Er +3.63 to +4.17, Cu +1.51, O −2.63 to −2.37.", "The run for the vibrations at Γ was stopped at our time limit, so neither they nor the static permittivity are given."], "on_the_method": {"caveats": ["In RPBE, whose gaps are usually too narrow, the least direct gap is only 0.88 eV, so the index and the figures that follow from it may be too large."]}}, "run_times": {"this_calculation": ["Our DFT code, RPBE DFPT Γ-point phonons, permittivity and Born charges with their ground state, unfinished (72 atoms, 32 k-points, spin-polarised): 15 h on 32 vCPUs (Intel Xeon).", "Our DFT code, RPBE DFPT permittivity and Born charges with their ground state (72 atoms, 32 k-points, 144-point k-mesh for the field's response in a reduced basis, spin-polarised): 38 min on 32 vCPUs (AMD EPYC).", "Together these used 500 vCPU-hours."]}}